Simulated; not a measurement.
{"formula": "KInSe2", "space_group": "C2/c", "property": "relaxed structure and ground state", "method": {"name": "r²SCAN", "program": "dft", "in_general": "The crystal is relaxed with density functional theory in a plane-wave PAW code, using r²SCAN, a meta-GGA functional, with spin. DFT starts from a learned potential's guess (PET-MAD or PET-OMat) where that lies near the starting structure, and from the starting structure too where the guess goes far. A few collinear magnetic orders are tried wherever a moment survives, and the relaxation keeps the starting symmetry unless such an order lowers it. All this is at 0 K, for perfectly ordered crystals, without zero-point energy, spin–orbit coupling, a Hubbard U or long-range dispersion forces."}, "values": {"volume_Å3_per_atom": 32.16, "density_g_per_cm3": 4.03, "formation_energy_eV_per_atom": -1.115, "cohesive_energy_eV_per_atom": 3.19, "band_gap_eV": 2.07, "least_direct_gap_eV": 2.07, "magnetic_order": "none"}, "structure": {"cell": {"a": 11.541, "b": 11.543, "c": 15.666, "beta": 99.5}, "sites": [["K", "8f", 0.0215, 0.1738, 0.3856], ["K", "8f", 0.2292, 0.4215, 0.1206], ["In", "8f", 0.1004, 0.1929, 0.6531], ["In", "8f", 0.1472, 0.4412, 0.8417], ["Se", "4e", 0, 0.4193, 0.25], ["Se", "4e", 0, 0.9443, 0.25], ["Se", "8f", 0.0598, 0.3072, 0.9471], ["Se", "8f", 0.1967, 0.0565, 0.5535], ["Se", "8f", 0.2392, 0.179, 0.2584]], "relaxed_in": "r²SCAN", "starting_structure": "a measured one from the Crystallography Open Database", "before_relaxation": {"space_group": "C2/c", "cell": {"a": 11.414, "b": 11.41, "c": 15.586, "beta": 100.6}, "sites": [["K", "8f", 0.0329, 0.1867, 0.3866], ["K", "8f", 0.2174, 0.4385, 0.1175], ["In", "8f", 0.1005, 0.1884, 0.656], ["In", "8f", 0.1477, 0.4368, 0.8438], ["Se", "4e", 0, 0.425, 0.25], ["Se", "4e", 0, 0.9499, 0.25], ["Se", "8f", 0.0493, 0.3126, 0.9466], ["Se", "8f", 0.2007, 0.0619, 0.5547], ["Se", "8f", 0.2372, 0.1881, 0.2497]]}}, "measured": ["Measured at an unlisted temperature: a = 11.414 Å, b = 11.410 Å, c = 15.586 Å and β = 100.60° (Hua Hsueh Hsueh Pao 58, 1005, 2000; COD 1526917). The relaxed volume is 3.2% larger. In the measured cell, the relaxed fractional coordinates put every atom within 0.24 Å of its measured place."], "notes_on_the_results": {"notes": ["Relaxed KInSe₂: space group C2/c, 32 atoms in the primitive cell, 32.16 Å³ per atom, 4.03 g/cm³", "Neighbours: K1 has 7 Se at 3.31 to 3.89 Å [1 more Se at 4.49 Å]. K2 has 7 Se at 3.35 to 3.86 Å [1 more Se at 4.57 Å]. In1 and In2 have 4 Se at 2.58 to 2.61 Å [InSe₄ tetrahedron, angles 102 to 116°]. Se1, Se2 and Se5 have 2 In at 2.59 to 2.61 Å (103 to 105° apart) and 4 K at 3.38 to 3.59 Å. Se3 and Se4 have 2 In at 2.58 to 2.60 Å (103 to 105° apart) and 3 K (2 at 3.31 to 3.37 and 1 at 3.86 to 3.89 Å). The shortest K–In distance is 3.98 Å.", "Formation energy: −1.115 eV per atom, from bcc K (space group Im-3m), tetragonal In (space group I4/mmm) and trigonal Se (space group P3_121).", "Magnetism: no moments survive from a start with parallel spins.", "Band gap (r²SCAN): 2.07 eV, direct, at Γ."]}, "run_times": {"this_calculation": ["The learned potential PET-MAD, first guess at the structure, which DFT may not use (32 atoms): 15 s on 4 vCPUs (AMD EPYC).", "r²SCAN single point, 2 runs (32 atoms): 26 s (48 k-points) and 33 s (12 k-points, spin-polarised) on 16 vCPUs.", "r²SCAN relaxation (32 atoms, 12 k-points, 8 steps): 19 s on 16 vCPUs (AMD EPYC).", "r²SCAN single point with band energies, 2 runs (32 atoms, 12 k-points): 10 s (bands at 5 k-points) and 29 s (bands at 36 k-points) on 16 vCPUs (AMD EPYC).", "Together these used 32 vCPU-minutes."]}}